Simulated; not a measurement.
{"material": "amorphous Ti₇₁Nb₉Te₂₀ oxide", "nominal_atomic_percent": {"Nb": 2.96, "O": 67.16, "Te": 6.57, "Ti": 23.32}, "how_its_cells_were_made": "The learned potential PET-MAD-S 1.6 cooled 6 melts of about 100 atoms (starting temperature 2900 to 3300 K) at 63 to 72 K/ps, with its pressure corrected to DFT's, to 45% of their starting temperature, and then to 300 K in a few ps. VASP, in r²SCAN+rVV10 without spin, then relaxed each glass's atoms and volume at 0 K. Springs kept the hot anions from pairing. So fast a quench leaves more disorder than a real glass has, and the composition may really crystallise or unmix.", "cell": "Number 1 of 6. One cell's values scatter about the glass's.", "atoms_in_the_cell": {"Nb": 2, "O": 65, "Te": 7, "Ti": 23}, "structure": {"method": "A learned potential's quench, last relaxed in r²SCAN+rVV10 by our DFT code.", "cubic_cell_side_angstrom": 10.878, "positions_angstrom": {"Nb": [[1.7, 3.54, 9.11], [7.18, 5.82, 1.12]], "O": [[5.74, 10.7, 0.08], [5.69, 5.0, 5.4], [0.36, 5.81, 0.52], [0.89, 1.8, 8.99], [4.2, 4.01, 3.19], [4.62, 8.79, 2.3], [10.42, 4.14, 9.41], [1.97, 5.51, 9.29], [1.86, 2.76, 2.75], [6.21, 6.38, 2.76], [3.54, 0.7, 9.81], [4.06, 10.58, 7.12], [7.12, 8.5, 4.39], [6.07, 5.81, 10.48], [6.68, 4.18, 1.83], [1.55, 3.5, 0.2], [7.08, 10.04, 2.29], [1.33, 8.14, 0.4], [6.99, 7.99, 0.87], [7.52, 3.31, 6.54], [4.89, 0.62, 2.55], [1.89, 9.19, 3.27], [2.79, 10.74, 1.5], [2.94, 0.62, 4.35], [10.51, 8.79, 2.31], [3.07, 5.49, 1.21], [0.59, 10.56, 10.86], [8.9, 1.54, 8.91], [2.06, 9.56, 8.74], [1.13, 3.8, 7.17], [10.79, 4.38, 4.89], [9.17, 0.69, 6.23], [0.48, 7.63, 8.3], [0.54, 6.49, 3.08], [5.96, 7.81, 8.48], [10.21, 10.28, 8.71], [7.69, 9.58, 9.3], [7.41, 1.75, 1.65], [8.93, 6.46, 2.02], [1.5, 7.88, 5.63], [10.08, 9.45, 4.81], [9.79, 8.23, 10.52], [5.48, 5.01, 8.0], [6.42, 2.61, 4.13], [8.66, 4.7, 0.18], [4.28, 9.18, 4.78], [3.73, 7.33, 10.19], [3.48, 7.0, 7.53], [9.35, 4.97, 7.1], [8.49, 6.46, 9.12], [9.8, 7.0, 4.8], [4.83, 2.57, 6.45], [8.48, 9.14, 7.0], [7.66, 6.9, 6.56], [6.1, 0.27, 4.98], [10.86, 0.47, 2.64], [8.9, 10.79, 0.49], [10.08, 4.02, 2.36], [8.1, 4.99, 4.32], [3.41, 3.41, 8.45], [8.61, 0.94, 3.64], [4.15, 2.62, 0.75], [10.12, 2.17, 0.47], [6.73, 0.62, 7.39], [0.53, 1.69, 5.07]], "Te": [[4.24, 4.34, 6.78], [10.33, 3.4, 6.42], [8.59, 4.55, 9.09], [1.65, 6.7, 7.14], [3.83, 9.94, 8.95], [2.25, 2.31, 4.53], [5.48, 9.71, 6.07]], "Ti": [[6.48, 1.93, 6.06], [10.42, 0.96, 9.83], [9.93, 5.44, 3.53], [9.18, 1.17, 1.72], [0.95, 10.08, 1.74], [2.2, 6.5, 10.87], [7.51, 5.13, 5.97], [8.57, 8.2, 5.38], [8.46, 0.09, 7.88], [10.01, 0.39, 4.65], [4.93, 6.52, 9.13], [7.28, 9.81, 0.32], [0.49, 8.07, 4.09], [6.64, 0.97, 3.05], [6.29, 8.33, 2.64], [4.24, 0.8, 0.71], [10.37, 7.4, 1.11], [7.78, 7.95, 8.32], [0.39, 9.03, 9.58], [3.57, 10.04, 3.21], [5.93, 4.36, 3.5], [10.56, 4.06, 0.63], [3.09, 3.73, 1.67]]}}, "density": {"method": "The volume that VASP's r²SCAN+rVV10 gave after the learned potential's quench.", "known_error": "It was 4% from the measured density (root mean square) in 45 oxide glasses and dense films.", "g_per_cm3": 4.15}, "thermal_conductivity": {"method": "Calculated by the harmonic theory of Allen and Feldman, in r²SCAN+rVV10 without spin, by our plane-wave PAW DFT code. That relaxed the cell's atoms again at its volume, to 0.003 eV/Å, and found its force constants by perturbation theory, at 500 eV and Γ. They were interpolated to 4×4×4 wavevectors, with the long-ranged forces of the Born charges. A mode's diffusivity sums its couplings to the others by the heat flux, and we gave that sum's delta function a Gaussian's standard deviation of 1.2 meV, which is four spacings of the lower half of the modes. The modes have Bose–Einstein statistics, and the structure is frozen at every temperature. Anharmonicity, the long free paths of sound waves, any electrons' heat and a film's interfaces are left out.", "known_error": "It usually reads low, and it failed its check on films. For about 55 bulk oxide glasses at room temperature, it gave a median 0.8 of the measured value, and 0.65 to 1.1 for eight in ten. About a quarter of those were measured as diffusivities, which we multiplied by our own heat capacities. For 19 oxide and nitride films the median was 0.8 too, but that range was 0.5 to 1.6, and it predicted the changes between one laboratory's films no better than assuming none. In–Zn and In–Ga–Zn oxides read 0.45 to 0.75, and no oxide of Hf or Zr could be checked. Other temperatures are nearly unchecked, and the cold values can be much lower still, as Si₃N₄'s was at 100 K.", "at_300_k_w_per_m_k": 0.839, "along_x_y_and_z_at_300_k_w_per_m_k": [0.835, 0.787, 0.894], "by_temperature_w_per_m_k": {"100 K": 0.397, "150 K": 0.564, "200 K": 0.686, "250 K": 0.774, "300 K": 0.839, "400 K": 0.922, "500 K": 0.97, "600 K": 0.999}}, "dielectric_response": {"method": "Perturbation theory in r²SCAN+rVV10 by our DFT code, on a shifted 2×2×2 mesh, with the ions' part from the harmonic modes at Γ. One soft mode can dominate that part in a cell.", "known_error": "These weren't themselves checked against measurements. In 356 oxide cells both constants were a median 2% above those of a method in VASP, whose static constant erred by about 25% against measured oxides. That one was 1.6 to 1.8 times too high for five of nine films with much La or Zr, and only 0.4 to 0.6 of the four highest measured constants, those of Nb₂O₅, SrTa₂O₆, LaLuO₃ and a bismuth borate.", "electronic_dielectric_constant": 4.94, "static_dielectric_constant": 25.7, "mean_born_charges_e": {"Nb": 6.72, "O": -2.56, "Te": 4.38, "Ti": 5.31}}, "run_times": ["r²SCAN+rVV10 relaxation, perturbation theory with a field and Allen–Feldman sums in our DFT code (97 atoms): 634 s on 16 vCPUs (AMD EPYC)."]}